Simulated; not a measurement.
{"series": "the reactions of one O vacancy (at O91, a vacancy of O) in a stack of amorphous HfO₂ on amorphous In₂O₃, by the reagent", "what_changes": "the reagent", "about": "These values are gathered from the members' own records, and the series may have further members that aren't given here. A pair of members is compared in the methods that have both. The methods disagree on it if two put it in opposite orders, each by more than any stated margin, and it's otherwise too close to tell if one is within that margin. Signs are counted likewise. A percentage is null where the mean size is within the margin. Agreement between methods doesn't show that they're right.", "quantities": [{"quantity": "the barrier from the start, in eV", "methods_and_checks": ["Plane-wave PAW DFT, with waves that fade out about a cutoff of 510 eV and end at 561, the one k-point (¼, ¼, ¼) and 0.01 eV of Gaussian smearing. A learned potential proposed each route, and r²SCAN and HSE06 each relaxed its ends and its elastic band, unless a member's note says otherwise. The other hybrids are single points on HSE06's path, and the other functionals on r²SCAN's. Each member has its own lowest route, so the partner atoms can differ, as well as what the series changes. A route has a start and an end. Each is this route's own local minimum, with the reactants or the products side by side, and their lowest form can lie well under it. Against 10 measured activation energies of H₂'s reaction with dangling bonds and of the H's loss, with zero-point terms, HSE06 was 0.35 eV off on average (16% of their size). That missed our marks, but beat predicting no change between like cases. The others' mean misses were: HISS 0.36 eV (17%), r²SCAN 0.39 eV (18%). At the Si and Ge of a channel, its barriers counted from H₂ in the gas were on average 0.33 eV too low (21%), and its energies to free an H atom 0.48 eV too high (18%). Some of the measured barriers count from H₂ dissolved in the oxide, which could move that first error by 0.1 eV (6%) either way. Those are all in Si, SiGe, SiC or SiO₂, and no other material's, passivant's or step's energy was checked."], "members": [{"member": "H that leaves", "note": "The step is H in the O vacancy → the vacancy + H on a nearby anion, in a cell of charge +1. In HSE06 an atom over 5 Å away moves by over 0.4 Å between the ends, so the energies may include a change in the stack itself. In r²SCAN another route's end, with the products placed otherwise, lies 0.67 eV under this one's, so the barrier from there is that much higher. The two paths differ in whether In13–O90 and In24–O174 change, so some of the functionals' spread may come from that.", "HSE06": 1.47, "HISS": 1.72, "r²SCAN": 1.41}, {"member": "a proton that strips its H", "note": "The step is H in the O vacancy + H on a nearby anion → the vacancy + H₂, in a cell of charge +2. In r²SCAN another route's start, with the reactants placed otherwise, lies 0.42 eV under this one's, so the barrier from there is that much higher.", "HSE06": 0.59, "HISS": 0.67, "r²SCAN": 0.49}], "agreement": {"margin": 0.05, "all methods": {"on_each_member's_sign": {"agree": 2, "disagree": 0}, "on_each_pair's_order": {"agree": 1, "disagree": 0}}, "HISS against HSE06": {"on_each_member's_sign": {"agree": 2, "disagree": 0}, "on_each_pair's_order": {"agree": 1, "disagree": 0}, "mean_difference": 0.165, "mean_absolute_difference_as_percent_of_the_mean_size": 16.0, "mean_absolute_difference_in_changes_between_members_as_percent_of_their_mean_size": 19.3}, "r²SCAN against HSE06": {"on_each_member's_sign": {"agree": 2, "disagree": 0}, "on_each_pair's_order": {"agree": 1, "disagree": 0}, "mean_difference": -0.08, "mean_absolute_difference_as_percent_of_the_mean_size": 7.8, "mean_absolute_difference_in_changes_between_members_as_percent_of_their_mean_size": 4.5}}}]}